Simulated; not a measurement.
{"formula": "La2OS2", "space_group": "Pnma", "property": "band gap", "method": {"name": "HSE06, without phonons or spin–orbit coupling, but for the values that name the coupling", "program": "dft", "known_error": "In our tests on 150 semiconductors to which it gave 1 to 4 eV, HSE06 missed the measured gap by 0.3 eV on average, and was up to about 1 eV too narrow in ionic ones."}, "caution": "The crystal's structure or ground state is in some doubt; see the notes after the results.", "structure": {"cell": {"a": 15.997, "b": 4.084, "c": 7.143}, "sites": [["La", "4c", 0.039, 0.25, 0.2082], ["La", "4c", 0.1727, 0.25, 0.7582], ["O", "4c", 0.0329, 0.25, 0.8665], ["S", "4c", 0.3261, 0.25, 0.5415], ["S", "4c", 0.3936, 0.25, 0.0137]], "relaxed_in": "r²SCAN", "starting_structure": "a calculated one from the Materials Project"}, "values": {"band_gap_eV": 3.08, "gap_type": "direct", "valence_top_at": "Γ", "conduction_bottom_at": "Γ", "least_direct_gap_eV": 3.08, "band_gap_with_spin_orbit_eV": 3.07}, "ground_state": {"method": "r²SCAN", "program": "dft", "energy_above_hull_meV_per_atom": 8, "band_gap_eV": 2.54, "magnetic_order": "none"}, "notes_on_the_results": {"notes": ["The gap with spin–orbit coupling is HSE06's, less the 0.01 eV that the coupling takes from the gap in r²SCAN on this structure.", "The remaining notes are on the crystal's structure and ground state.", "The crystal lies 8 meV per atom above another structure of this formula, one from the Materials Project in space group P2_1/c."]}, "run_times": {"this_property": ["HSE06 single point with band energies (20 atoms, 24 k-points, bands at 3 k-points): 34 s on 32 vCPUs (AMD EPYC).", "r²SCAN+SOC single point with band energies (20 atoms, 24 k-points, with a search for the band edges over many further k-points): 25 s on 16 vCPUs (AMD EPYC).", "Together these used 25 vCPU-minutes.", "Of these, the runs added for a study of the band edges with spin–orbit coupling (methods run: r²SCAN+SOC) used 6.7 vCPU-minutes.", "A calculation may also rest on runs that weren't added for it."]}}